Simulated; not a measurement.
{"formula": "Rb3Ni2PaO6", "space_group": "C2/m", "property": "band gap", "method": {"name": "HSE06, without phonons or spin–orbit coupling, but for the values that name the coupling", "program": "dft", "known_error": "In our tests on 44 magnetic insulators of 3d metals, HSE06 missed the measured gap, mostly an edge of absorption, by 0.7 eV on average, and was usually too wide."}, "notes": ["The least direct gap is taken within one spin.", "Excitations within a partly filled d shell can absorb light far below this gap.", "That is with the moments along c, and is only an estimate, since a magnet's band edges may be other states in the two methods.", "Coordinates of k are in the reciprocal axes of the conventional cell.", "The remaining notes are on the crystal's structure and ground state.", "Few compounds of Pa have been made, so a missing competing phase is likelier than usual.", "r²SCAN+U can choose the wrong magnetic order, or give one to a crystal that really has none."], "caution": "The crystal's structure or ground state is in some doubt; see the notes after the results.", "structure": {"cell": {"a": 5.652, "b": 9.82, "c": 6.693, "beta": 106.15}, "sites": [["Rb", "2a", 0, 0, 0], ["Rb", "4g", 0, 0.3266, 0], ["Ni", "4h", 0, 0.1667, 0.5], ["Pa", "2d", 0, 0.5, 0.5], ["O", "4i", 0.2236, 0, 0.6751], ["O", "8j", 0.2256, 0.3325, 0.6727]], "relaxed_in": "r²SCAN+U (U = 2.4 eV on Ni)", "starting_structure": "a calculated one from the Alexandria database"}, "values": {"band_gap_eV": 4.65, "gap_type": "indirect", "valence_top_at": "zone-boundary point k = (0, 1, 0)", "conduction_bottom_at": "Γ", "least_direct_gap_eV": 4.8, "least_direct_gap_at": "zone-boundary point k = (0.5, 0.5, 0)", "band_gap_with_spin_orbit_eV": 4.46, "sizes_of_the_largest_moments_within_atomic_spheres_μB": {"Ni": 1.72}}, "ground_state": {"method": "r²SCAN+U", "program": "dft", "energy_above_hull_meV_per_atom": 130, "band_gap_eV": 3.28, "band_gap_with_spin_orbit_eV": 3.09, "magnetic_order": "ferromagnetic", "kind_of_order_is_decided_in_this_method": false}, "notes_on_the_results": {"notes": ["Both edges belong to the majority spin.", "The gap with spin–orbit coupling is HSE06's, less the 0.19 eV that the coupling takes from the gap in r²SCAN+U on this structure.", "The remaining notes are on the crystal's structure and ground state.", "The magnetic order is undecided, since the lowest states are too close to rank with confidence."]}, "run_times": {"this_property": ["HSE06 single point with band energies (12 atoms, 30 k-points, bands at 4 k-points, spin-polarised): 2.2 min on 16 vCPUs (Intel Xeon)."]}}